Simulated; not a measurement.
{"formula": "Sr2CaPt4Zn3", "space_group": "P-4m2", "property": "electric field gradients and quadrupole couplings", "method": {"name": "r²SCAN", "program": "dft", "known_error": "These runs use's own PAW data, which differ from the ground state's."}, "notes": ["The gradients are for atoms at rest. Vzz is the tensor's principal value of largest size. A coupling is the size of eQVzz/h, for the isotope's tabulated quadrupole moment Q (Stone, IAEA, INDC(NDS)-0833, 2021). A site's number counts its element's sites in the structure's order.", "Spin–orbit coupling is left out, which can move the gradients at and beside Pt. In our tests it moved some heavy elements' by next to nothing, and Bi's in Bi₂Se₃ by over half."], "caution": "Some of these results are doubtful; see the notes after them.", "structure": {"cell": {"a": 4.311, "c": 11.243}, "sites": [["Sr", "2g", 0, 0.5, 0.2732], ["Ca", "1a", 0, 0, 0], ["Pt", "1c", 0.5, 0.5, 0.5], ["Pt", "1d", 0, 0, 0.5], ["Pt", "2g", 0, 0.5, 0.8449], ["Zn", "1b", 0.5, 0.5, 0], ["Zn", "2g", 0, 0.5, 0.6195]], "relaxed_in": "r²SCAN", "starting_structure": "a calculated one from the Alexandria database"}, "values": {"sites": {"Sr": {"Vzz_1e21_V_per_m2": -1.21, "asymmetry": 0.66, "isotope": "87Sr", "quadrupole_coupling_size_MHz": 8.91, "highest_NQR_line_MHz": 1.43}, "Ca": {"Vzz_1e21_V_per_m2": 1.93, "asymmetry": 0.0, "isotope": "43Ca", "quadrupole_coupling_size_MHz": 1.91, "highest_NQR_line_MHz": 0.409}, "Pt1": {"Vzz_1e21_V_per_m2": 18.3, "asymmetry": 0.0, "Vzz_axis": "along c"}, "Pt2": {"Vzz_1e21_V_per_m2": 18.8, "asymmetry": 0.0, "Vzz_axis": "along c"}, "Pt3": {"Vzz_1e21_V_per_m2": 25.0, "asymmetry": 0.76, "Vzz_axis": "at right angles to c"}, "Zn1": {"Vzz_1e21_V_per_m2": 0.22, "asymmetry": 0.0, "isotope": "67Zn", "quadrupole_coupling_size_MHz": 0.662, "highest_NQR_line_MHz": 0.199}, "Zn2": {"Vzz_1e21_V_per_m2": -3.55, "asymmetry": 0.09, "isotope": "67Zn", "quadrupole_coupling_size_MHz": 10.5, "highest_NQR_line_MHz": 3.13}}}, "ground_state": {"method": "r²SCAN", "program": "dft", "energy_above_hull_meV_per_atom": 77, "magnetic_order": "none"}, "notes_on_the_results": {"notes": ["By Löwdin's projections in the DFT code, Pt1's d orbitals hold 9.27 electrons, and dxy + dx²−y² − (dxz + dyz)/2 − dz² is −0.07, with z along the axis of Vzz; Pt2's d orbitals hold 9.26 electrons, and dxy + dx²−y² − (dxz + dyz)/2 − dz² is −0.07, with z along the axis of Vzz; Pt3's d orbitals hold 9.29 electrons, and dxy + dx²−y² − (dxz + dyz)/2 − dz² is −0.01, with z along the axis of Vzz. These counts move charge from anions to cations, so they compare only between sites with like neighbours, and to about 0.03 electron. A positive imbalance makes Vzz more positive, but uneven p orbitals, which aren't counted, often outweigh it.", "The gradient at Pt1, Pt2 and Pt3 is what is left of large parts that cancel.", "At Sr, Ca, Zn1 and Zn2, a coarser mesh of k-points may change the gradient by up to a quarter, or by 0.04 × 10²¹ V/m² where it is small.", "We haven't compared a gradient at Pt1, Pt2 and Pt3 with measurement, so the known error doesn't cover it.", "The remaining notes are on the crystal's structure and ground state.", "Spin–orbit coupling takes the ground state's density of states at the Fermi level from 0.40 to 0.32 per eV per atom."]}, "run_times": {"this_property": ["r²SCAN single point with electric field gradients (10 atoms, 1,960 k-points): 3.5 min on 4 vCPUs (Intel Xeon).", "r²SCAN single point with electric field gradients on a coarser k-mesh as a check (10 atoms, 968 k-points): 2.2 min on 4 vCPUs (Intel Xeon).", "r²SCAN single point (10 atoms, 384 k-points): 46 s on 4 vCPUs (Intel Xeon).", "Together these used 26 vCPU-minutes."]}}